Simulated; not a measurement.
{"formula": "SnI2", "space_group": "P6_3mc", "property": "effective masses", "method": {"name": "r²SCAN+rVV10 without spin–orbit coupling or phonons, as the bare bands' conductivity masses, averaged over each edge's carriers at 300 K", "program": "The DFT code and BoltzTraP2 26.3.1", "known_error": "In our tests against HSE06 with spin–orbit coupling, r²SCAN's mean masses were 8% off for the electrons of 12 semiconductors and 13% off for the holes of nine, which were mostly too light."}, "notes": ["A carrier's mass is the harmonic mean over directions.", "The distance to the next band is the least at one k-point, among the states within 0.1 eV of the edge.", "Spin–orbit coupling on its heavy atoms can change the masses markedly.", "The remaining notes are on the crystal's structure and ground state.", "The gap of a halide in r²SCAN+rVV10 is typically 25 to 35% too narrow, by our tests.", "With spin–orbit coupling a gap in r²SCAN+rVV10 is usually too narrow, so it needn't be nearer the real one than the gap without."], "values": {"electron_mass_mₑ": 0.37, "electron_masses_by_direction_mₑ": {"in the ab plane": 0.27, "along c": 1.6}, "electron_density_of_states_mass_mₑ": 0.45, "effective_density_of_conduction_states_at_300_K_per_cm3": 7.5e+18, "conduction_bottom_at": "Γ", "distance_to_the_next_conduction_band_eV": 0.06, "hole_mass_mₑ": 0.92, "hole_masses_by_direction_mₑ": {"in the ab plane": 1.4, "along c": 0.55}, "hole_density_of_states_mass_mₑ": 1.0, "effective_density_of_valence_states_at_300_K_per_cm3": 2.5e+19, "valence_top_at": "Γ", "distance_to_the_next_valence_band_eV": 0.45}, "structure": {"cell": {"a": 4.471, "c": 14.097}, "sites": [["Sn", "2b", "1/3", "2/3", 0], ["I", "2a", 0, 0, 0.1321], ["I", "2b", "1/3", "2/3", 0.3678]], "relaxed_in": "r²SCAN+rVV10", "starting_structure": "a calculated one from the Open Quantum Materials Database"}, "ground_state": {"method": "r²SCAN+rVV10", "program": "dft", "energy_above_hull_meV_per_atom": 0, "magnetic_order": "none"}, "run_times": {"this_property": ["r²SCAN+rVV10 single point with band energies, 3 runs (6 atoms, 50 k-points): from 11 s (bands at 24 k-points) to 16 s (bands at 90 k-points) on 4 vCPUs (Intel Xeon), summing to 40 s.", "r²SCAN+rVV10 single point with band energies, 3 runs (6 atoms, 50 k-points): from 12 s (bands at 109 k-points) to 19 s (bands at 320 k-points) on 16 vCPUs (Intel Xeon), summing to 48 s.", "BoltzTraP2, band interpolation and Boltzmann transport (6 atoms, 4 bands, 280 irreducible k-points): 13 s on 4 vCPUs (AMD EPYC).", "Together these used 16 vCPU-minutes."]}}